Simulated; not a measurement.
{"formula": "Sr8Bi3AsI4", "space_group": "R-3m", "property": "relaxed structure and formation energy", "method": {"name": "r²SCAN+rVV10", "program": "our DFT code"}, "notes": ["A learned potential took the relaxation's first steps, and DFT finished it. No distortion of lower symmetry was looked for, except any that an order of spins or orbitals brings, so the crystal may be unstable against one.", "The values with spin–orbit coupling rest on a further run, with no atom moved. All the others leave it out. In our tests on six compounds, our DFT code and VASP differed by 0.01 eV per atom on average in the coupling's effect on the formation energy.", "The hull is built from a list of measured and predicted phases of these elements, in the same method. Most of those were relaxed by a learned potential and then loosely by DFT, which in a few left the potential's cell as it was.", "Without spin–orbit coupling, which lowers free atoms of Tl, Pb, Bi and Po, the cohesive energy is too high.", "A label such as Sr1 counts that element's sites, in the structure's order.", "Our list of phases has no other structure of this formula, so none was compared.", "Its two gaps alone don't show whether spin–orbit coupling has inverted the bands.", "Without spin–orbit coupling, the gap in r²SCAN+rVV10 of a compound of Pb, Bi or Po can be far wider than the real one, as it is in PbTe and Bi₂Te₃.", "With spin–orbit coupling a gap in r²SCAN+rVV10 is usually too narrow, unless the bands are inverted, so it needn't be nearer the real one than the gap without."], "caution": "Some of these results are doubtful; see the notes after them.", "values": {"formation_energy_eV_per_atom": -1.52, "energy_above_hull_meV_per_atom": 20, "cohesive_energy_eV_per_atom": 3.52, "band_gap_eV": 1.22, "density_g_per_cm3": 5.07, "volume_Å3_per_atom": 39.07, "magnetic_order": "none", "formation_energy_with_spin_orbit_eV_per_atom": -1.503, "band_gap_with_spin_orbit_eV": 0.78, "dimensions_of_bonding": 3, "is_polar": false, "nearest_neighbours_Å": {"Sr–As": 3.14, "Sr–Bi": 3.25, "Sr–I": 3.54}, "neighbours": {"Sr1": "3 Bi at 3.25 Å and 3 I at 3.55 Å", "Sr2": "1 As at 3.14 Å, 2 Bi at 3.27 Å and 3 I (2 at 3.54 and 1 at 3.66 Å) [SrAsI₃, all to one side, with angles of 84, 86, 91 and 173°]", "Bi": "6 Sr (2 at 3.25 and 4 at 3.27 Å) [octahedron, angles 81 to 99°]", "As": "6 Sr at 3.14 Å [AsSr₆ octahedron, angles 85 to 95°]", "I1": "6 Sr at 3.66 Å [ISr₆ octahedron, angles 86 to 94°]", "I2": "6 Sr (4 at 3.54 and 2 at 3.55 Å) [ISr₆ octahedron, angles 82 to 98°]"}, "lowest_mixture_of_other_formulas": [{"formula": "Sr2BiI", "space_group": "C2/c", "share_of_atoms": 0.75, "formation_energy_eV_per_atom": -1.484, "structure_is_from": "Alexandria"}, {"formula": "Sr2AsI", "space_group": "R-3m", "share_of_atoms": 0.25, "formation_energy_eV_per_atom": -1.707, "structure_is_by_analogy": true}], "energy_above_that_mixture_meV_per_atom": 20}, "structure": {"cell": {"a": 9.624, "c": 23.384}, "sites": [["Sr", "6c", 0, 0, 0.2388], ["Sr", "18h", 0.1605, 0.8395, 0.57], ["Bi", "9d", 0.5, 0, 0.5], ["As", "3b", 0, 0, 0.5], ["I", "3a", 0, 0, 0], ["I", "9e", 0.5, 0, 0]], "relaxed_in": "r²SCAN+rVV10", "before_relaxation": {"source": "a calculated one from the Alexandria database", "space_group": "R-3m", "cell": {"a": 9.724, "c": 23.827}, "sites": [["Sr", "6c", 0, 0, 0.2382], ["Sr", "18h", 0.1602, 0.8398, 0.5692], ["Bi", "9d", 0.5, 0, 0.5], ["As", "3b", 0, 0, 0.5], ["I", "3a", 0, 0, 0], ["I", "9e", 0.5, 0, 0]]}}, "notes_on_the_results": {"notes": ["Through its 3 I, Sr1 shares edges with 3 Sr, and corners with 9 Sr (Sr–I–Sr 85 to 180°). Through its 1 As and 3 I, Sr2 shares edges with 5 Sr, and corners with 10 Sr (Sr–As/I–Sr 85 to 180°). That count leaves out Bi.", "The formation energy is relative to fcc Sr (ferromagnetic in r²SCAN+rVV10, unlike the real metal; the moments lower that metal by about 8 meV per Sr atom), rhombohedral Bi, grey As and solid I₂.", "No moments survive from a start with parallel spins.", "Whether the band gap is direct is left open, since the calculated cell is nearly 4 copies of a smaller one, whose bands it folds together."], "on_the_method": {"known_error": "On compounds with a large volume per atom in our tests, it missed measured formation enthalpies by 0.06 eV per atom and volumes by 1.7% on average. Its competing phases and elements may have used any of our builds. Put on one zero, their energies agreed within 0.13 meV per atom in nine of ten, but about one magnetic run in fifty ended in another state."}}, "run_times": {"relaxation_and_ground_state": ["The learned potential PET-MAD, first guess at the structure, which DFT may not use (16 atoms): 11 s on 4 vCPUs (Intel Xeon).", "Our DFT code, r²SCAN+rVV10 single point, 2 runs (16 atoms): 14 s (2×2×2 k-mesh) and 34 s (16 k-points, spin-polarised) on 4 vCPUs (Intel Xeon).", "Our DFT code, r²SCAN+rVV10 relaxation, 2 runs (16 atoms): 11 s (16 k-points, 5 steps) and 13 s (4×4×4 k-mesh, 2 steps) on 16 vCPUs (Intel Xeon).", "Our DFT code, r²SCAN+rVV10 single point with band energies (16 atoms, 16 k-points, bands at 27 k-points): 13 s on 16 vCPUs (Intel Xeon).", "Our DFT code, r²SCAN+rVV10 single point with band energies (16 atoms, 16 k-points, bands at 8 k-points): 27 s on 4 vCPUs (Intel Xeon).", "Our DFT code, r²SCAN+rVV10+SOC single point with band energies, 2 runs (16 atoms, 2×2×2 k-mesh): 23 s (with a search for the band edges over many further k-points) and 30 s (bands at 7 k-points) on 16 vCPUs (Intel Xeon).", "Together these used 30 vCPU-minutes."]}}